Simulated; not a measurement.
{"material": "amorphous Al₀.₅Ga₀.₅O₁.₂₉N₀.₁₄ on Si", "family": "amorphous insulators on silicon, germanium and other cubic channels", "design": {"channel": "Si", "host": "Ga", "guest": "Al", "share": 0.5, "nitrogen": 0.1}, "what": "one cell of amorphous Al₀.₅Ga₀.₅O₁.₂₉N₀.₁₄", "formula": "Al26Ga26N8O66", "method": "Quenched from the melt with the learned potential PET-MAD, which also gave the vibrations, and relaxed with its cell in r²SCAN (our DFT code). The gap with vibrations is from one snapshot, so its difference from the gap at rest is noisy. A gap is at Γ. It passes over one filled level for every 20 anions, and up to as many empty ones that are spread over fewer than ten atoms. The optical permittivity is from r²SCAN in VASP.", "check_against_measurements": {"summary": "This method failed its check, against internal photoemission from one group on 12 channels and photoemission from seven groups on silicon. Between channels, a change in the insulator's conduction edge over the channel's valence edge was 0.68 eV off (root mean square), where 0.5 was allowed and predicting no change gives 0.70. A change of insulator was 0.69 eV off for electrons, against 0.64, and 0.87 for holes, against 0.92. Without silica, both were about twice as far off as predicting no change. Against internal photoemission, the conduction edges of insulators other than silica lay 0.5 eV too low on silicon, on average, and 0.5 eV too high on germanium. Barriers for holes were 0.7 eV too high on average, and Al₂O₃'s and HfO₂'s on silicon 0.9 to 2.3 eV too high. Nine of the alloy channels weren't compared, SiGe among them. The channel's gap, which the barrier for electrons subtracts, is unchecked, as are the density, the permittivity and the bonds.", "properties": {}}, "caveats": ["By our own rule, a cell is partly crystallised if its cations' strongest Bragg peak is over half a perfect crystal's. Glassy ones have 0.15 to 0.4 of it, and some lie between.", "The hybrid's gaps of these glasses can miss those of real films by about 2 eV either way. Silica's is 9.9 eV against a measured 8.9 (Afanas'ev and Stesmans, 2000)."], "quench_ps": 14.4, "partly_crystallised": false, "density_g_cm3": 3.964, "optical_permittivity_zz": 3.175, "gap_ev": {"r2scan": 2.703, "hse06": 3.795, "dielectric_dependent_pbe0": 5.165, "dielectric_dependent_pbe0_with_vibrations": 4.875}, "cations": {"Al": {"anions_around": 4.231, "median_bond_angstrom": 1.788}, "Ga": {"anions_around": 4.269, "median_bond_angstrom": 1.9}}, "largest_force_left_ev_angstrom": 0.048, "structure_from_learned_potential": {"lattice_angstrom": [[11.554, 0.0, 0.0], [0.0, 11.554, 0.0], [0.0, 0.0, 11.554]], "sites_fractional": [["Al", 0.544, 0.2454, 0.2968], ["O", 0.9613, 0.7744, 0.194], ["O", 0.8824, 0.1014, 0.7311], ["O", 0.3805, 0.5569, 0.3653], ["O", 0.9548, 0.5264, 0.1359], ["Al", 0.4652, 0.6869, 0.3766], ["O", 0.5005, 0.6388, 0.5257], ["Ga", 0.8147, 0.0785, 0.8765], ["O", 0.7571, 0.671, 0.1271], ["Al", 0.7421, 0.5952, 0.0003], ["Ga", 0.1384, 0.4666, 0.6725], ["O", 0.7712, 0.4284, 0.2657], ["O", 0.8699, 0.5111, 0.6605], ["Al", 0.0371, 0.9474, 0.4473], ["O", 0.499, 0.9776, 0.8603], ["Al", 0.1901, 0.8584, 0.7465], ["Al", 0.1301, 0.2194, 0.58], ["N", 0.1234, 0.7769, 0.6369], ["Al", 0.5841, 0.0628, 0.5065], ["Al", 0.4141, 0.0574, 0.7501], ["Al", 0.3883, 0.8367, 0.8483], ["Al", 0.5151, 0.4618, 0.9973], ["N", 0.056, 0.921, 0.8037], ["Ga", 0.8692, 0.0956, 0.5709], ["Ga", 0.0169, 0.9257, 0.9655], ["O", 0.5206, 0.9831, 0.3884], ["O", 0.295, 0.3059, 0.006], ["Al", 0.6553, 0.4804, 0.3523], ["Ga", 0.3811, 0.527, 0.5291], ["O", 0.5117, 0.7833, 0.775], ["Al", 0.5643, 0.6516, 0.832], ["O", 0.0675, 0.3436, 0.9672], ["O", 0.8835, 0.2971, 0.0926], ["O", 0.7751, 0.6967, 0.5381], ["O", 0.3166, 0.9424, 0.7513], ["O", 0.6864, 0.3287, 0.7268], ["O", 0.8746, 0.7421, 0.7546], ["Ga", 0.1319, 0.0341, 0.22], ["Al", 0.9203, 0.5955, 0.7786], ["O", 0.8785, 0.2146, 0.323], ["Ga", 0.9813, 0.8342, 0.6774], ["O", 0.0321, 0.0886, 0.5228], ["O", 0.5802, 0.9823, 0.1352], ["Ga", 0.0818, 0.7153, 0.2825], ["Ga", 0.7626, 0.8613, 0.4881], ["N", 0.8871, 0.5772, 0.9327], ["O", 0.8177, 0.0218, 0.1306], ["O", 0.4073, 0.2027, 0.2397], ["O", 0.9129, 0.9038, 0.5413], ["O", 0.4708, 0.7976, 0.271], ["O", 0.6624, 0.2097, 0.2032], ["O", 0.9258, 0.4538, 0.4348], ["Al", 0.2046, 0.3986, 0.9256], ["Ga", 0.6915, 0.3218, 0.8915], ["O", 0.0752, 0.5754, 0.7772], ["O", 0.6926, 0.4736, 0.5024], ["O", 0.9966, 0.9889, 0.3021], ["O", 0.855, 0.3366, 0.8631], ["O", 0.6094, 0.6237, 0.3235], ["N", 0.9685, 0.0877, 0.9448], ["Ga", 0.9456, 0.6806, 0.0599], ["O", 0.8496, 0.256, 0.5645], ["Ga", 0.0112, 0.2097, 0.0426], ["Al", 0.6908, 0.0922, 0.1035], ["Ga", 0.2228, 0.8102, 0.0686], ["O", 0.5288, 0.037, 0.6504], ["Ga", 0.1643, 0.4416, 0.3937], ["Ga", 0.2731, 0.2635, 0.1616], ["N", 0.7337, 0.8539, 0.3184], ["Al", 0.5986, 0.918, 0.7399], ["O", 0.6729, 0.462, 0.9901], ["O", 0.0776, 0.558, 0.3178], ["O", 0.2305, 0.7475, 0.2109], ["O", 0.6264, 0.5791, 0.7144], ["N", 0.1171, 0.8127, 0.4047], ["O", 0.4515, 0.4131, 0.6229], ["O", 0.0403, 0.3423, 0.6561], ["Ga", 0.2769, 0.8473, 0.3366], ["O", 0.1324, 0.9449, 0.0816], ["Al", 0.58, 0.9004, 0.2734], ["Al", 0.7952, 0.8055, 0.8712], ["Al", 0.7366, 0.6963, 0.2732], ["Ga", 0.8695, 0.9134, 0.2299], ["O", 0.4718, 0.5762, 0.9135], ["O", 0.22, 0.5363, 0.9701], ["O", 0.4493, 0.452, 0.1264], ["Al", 0.3445, 0.311, 0.6848], ["Ga", 0.0402, 0.0854, 0.7903], ["O", 0.2641, 0.7479, 0.83], ["Al", 0.404, 0.4515, 0.2629], ["O", 0.0998, 0.299, 0.437], ["O", 0.2501, 0.396, 0.7742], ["Al", 0.8318, 0.5548, 0.5073], ["O", 0.5271, 0.3225, 0.9293], ["O", 0.6998, 0.1555, 0.9584], ["O", 0.1552, 0.1499, 0.7164], ["Al", 0.9221, 0.5133, 0.2865], ["Ga", 0.9396, 0.2967, 0.4376], ["O", 0.1317, 0.182, 0.1543], ["Al", 0.8012, 0.2862, 0.2205], ["O", 0.2652, 0.3838, 0.2718], ["N", 0.2612, 0.0071, 0.317], ["Ga", 0.8735, 0.3459, 0.6993], ["O", 0.3936, 0.2018, 0.7848], ["O", 0.8439, 0.6255, 0.3528], ["Ga", 0.1908, 0.7082, 0.5135], ["O", 0.685, 0.7063, 0.9078], ["Ga", 0.6294, 0.6895, 0.5989], ["O", 0.5351, 0.3909, 0.3292], ["Ga", 0.9314, 0.4299, 0.9976], ["O", 0.518, 0.1838, 0.4364], ["Al", 0.1678, 0.6421, 0.8858], ["O", 0.3679, 0.852, 0.0029], ["O", 0.3388, 0.7603, 0.4534], ["Ga", 0.6126, 0.4344, 0.6397], ["Al", 0.409, 0.231, 0.9371], ["O", 0.6434, 0.8496, 0.6063], ["O", 0.2788, 0.2569, 0.5641], ["O", 0.8887, 0.83, 0.986], ["Ga", 0.4636, 0.9793, 0.0253], ["O", 0.7339, 0.0359, 0.507], ["N", 0.2146, 0.5326, 0.5363], ["O", 0.3917, 0.1124, 0.0231], ["O", 0.7312, 0.9371, 0.8247], ["O", 0.0996, 0.7351, 0.9904], ["Ga", 0.3915, 0.0872, 0.3554]]}, "structure_after_r2scan": {"lattice_angstrom": [[11.439, -0.127, 0.221], [-0.127, 11.742, 0.031], [0.221, 0.031, 11.49]], "sites_fractional": [["Al", 0.5411, 0.2493, 0.2978], ["O", 0.9606, 0.7749, 0.1945], ["O", 0.8847, 0.0968, 0.7295], ["O", 0.3821, 0.5556, 0.3664], ["O", 0.9586, 0.5256, 0.1359], ["Al", 0.4646, 0.6866, 0.3756], ["O", 0.4938, 0.6448, 0.5289], ["Ga", 0.8163, 0.0769, 0.8775], ["O", 0.7624, 0.665, 0.1284], ["Al", 0.7402, 0.5909, 0.0019], ["Ga", 0.138, 0.4643, 0.6749], ["O", 0.7712, 0.4273, 0.2689], ["O", 0.8734, 0.5151, 0.6601], ["Al", 0.0365, 0.9495, 0.4437], ["O", 0.4982, 0.9812, 0.8593], ["Al", 0.1913, 0.8553, 0.7462], ["Al", 0.1292, 0.2249, 0.5726], ["N", 0.1221, 0.7696, 0.6435], ["Al", 0.5868, 0.0593, 0.5004], ["Al", 0.4169, 0.058, 0.7484], ["Al", 0.3882, 0.8429, 0.8501], ["Al", 0.5157, 0.4524, 0.9984], ["N", 0.0572, 0.924, 0.8009], ["Ga", 0.87, 0.0966, 0.5694], ["Ga", 0.0137, 0.9315, 0.9637], ["O", 0.5206, 0.9774, 0.3869], ["O", 0.2968, 0.3088, 0.0038], ["Al", 0.6546, 0.4806, 0.3572], ["Ga", 0.3797, 0.526, 0.5319], ["O", 0.5148, 0.7846, 0.7844], ["Al", 0.5616, 0.6528, 0.8393], ["O", 0.0692, 0.3457, 0.9672], ["O", 0.8833, 0.2972, 0.0922], ["O", 0.7764, 0.6983, 0.5393], ["O", 0.3185, 0.9424, 0.7498], ["O", 0.6884, 0.3377, 0.7289], ["O", 0.8748, 0.7416, 0.759], ["Ga", 0.1363, 0.0349, 0.2128], ["Al", 0.9225, 0.5981, 0.7787], ["O", 0.8748, 0.2176, 0.3239], ["Ga", 0.9813, 0.8362, 0.677], ["O", 0.0338, 0.0901, 0.5166], ["O", 0.5771, 0.9861, 0.136], ["Ga", 0.0759, 0.7163, 0.2856], ["Ga", 0.765, 0.8611, 0.4874], ["N", 0.8874, 0.5753, 0.9342], ["O", 0.8169, 0.0238, 0.1338], ["O", 0.4057, 0.2042, 0.2405], ["O", 0.9137, 0.9046, 0.5436], ["O", 0.4792, 0.7908, 0.2652], ["O", 0.6616, 0.2115, 0.204], ["O", 0.9236, 0.4544, 0.4356], ["Al", 0.2085, 0.4016, 0.9265], ["Ga", 0.6945, 0.3202, 0.8937], ["O", 0.0774, 0.572, 0.7801], ["O", 0.6911, 0.4782, 0.5062], ["O", 0.9984, 0.9874, 0.2987], ["O", 0.8574, 0.3365, 0.8625], ["O", 0.6113, 0.6206, 0.3267], ["N", 0.9711, 0.0907, 0.9425], ["Ga", 0.9429, 0.6792, 0.0615], ["O", 0.8473, 0.2541, 0.568], ["Ga", 0.0118, 0.2114, 0.041], ["Al", 0.6918, 0.0946, 0.1064], ["Ga", 0.2156, 0.8103, 0.066], ["O", 0.5344, 0.0357, 0.6482], ["Ga", 0.1618, 0.4467, 0.3956], ["Ga", 0.2751, 0.2675, 0.1627], ["N", 0.7352, 0.8504, 0.318], ["Al", 0.6016, 0.9191, 0.7409], ["O", 0.6737, 0.457, 0.9937], ["O", 0.0793, 0.5607, 0.3176], ["O", 0.2261, 0.7491, 0.2082], ["O", 0.6209, 0.5836, 0.7167], ["N", 0.1123, 0.8122, 0.4082], ["O", 0.4509, 0.4149, 0.624], ["O", 0.039, 0.3412, 0.6568], ["Ga", 0.2714, 0.8456, 0.3331], ["O", 0.1302, 0.9449, 0.0762], ["Al", 0.5832, 0.8974, 0.271], ["Al", 0.7934, 0.8053, 0.8758], ["Al", 0.7405, 0.6951, 0.275], ["Ga", 0.8712, 0.9135, 0.2267], ["O", 0.473, 0.5665, 0.9197], ["O", 0.2228, 0.5376, 0.9688], ["O", 0.4538, 0.435, 0.1318], ["Al", 0.3412, 0.3088, 0.6812], ["Ga", 0.0438, 0.0855, 0.7842], ["O", 0.2664, 0.7495, 0.8305], ["Al", 0.405, 0.4482, 0.2688], ["O", 0.0958, 0.3029, 0.4344], ["O", 0.2497, 0.3944, 0.7732], ["Al", 0.8323, 0.5581, 0.5092], ["O", 0.5286, 0.3172, 0.9273], ["O", 0.7007, 0.1539, 0.96], ["O", 0.1598, 0.1522, 0.7051], ["Al", 0.9235, 0.5128, 0.2867], ["Ga", 0.9346, 0.2997, 0.4368], ["O", 0.1327, 0.1822, 0.1515], ["Al", 0.8, 0.288, 0.2224], ["O", 0.2627, 0.3845, 0.2735], ["N", 0.2643, 0.0022, 0.3067], ["Ga", 0.8718, 0.3501, 0.698], ["O", 0.3927, 0.2008, 0.7795], ["O", 0.8462, 0.6244, 0.3531], ["Ga", 0.1874, 0.7066, 0.5144], ["O", 0.6837, 0.7025, 0.9146], ["Ga", 0.6259, 0.6911, 0.5991], ["O", 0.5326, 0.3902, 0.3385], ["Ga", 0.9331, 0.4312, 0.9982], ["O", 0.5177, 0.1761, 0.4326], ["Al", 0.169, 0.6403, 0.886], ["O", 0.3647, 0.8567, 0.0044], ["O", 0.3353, 0.7592, 0.446], ["Ga", 0.6105, 0.4397, 0.6467], ["Al", 0.4064, 0.2287, 0.9332], ["O", 0.6434, 0.849, 0.6069], ["O", 0.278, 0.2712, 0.5547], ["O", 0.8864, 0.832, 0.9889], ["Ga", 0.4603, 0.9841, 0.0276], ["O", 0.738, 0.0345, 0.5012], ["N", 0.2118, 0.5341, 0.5369], ["O", 0.3848, 0.1122, 0.0209], ["O", 0.7318, 0.9344, 0.8277], ["O", 0.0972, 0.731, 0.9895], ["Ga", 0.3955, 0.0804, 0.3481]]}, "run_times": ["r²SCAN and HSE06 on the channel's crystal in our DFT code (8 atoms): 26 s on 16 vCPUs (Intel Xeon).", "melt, quench and vibrations of the glass with PET-MAD, 6 runs (126 atoms): 3,796 to 3,954 s each on 4 vCPUs (AMD EPYC).", "r²SCAN relaxation of the glass in our DFT code, 6 runs (126 atoms): 141 to 302 s each on 16 vCPUs (AMD EPYC).", "levels of the glass in our DFT code, once with HSE06 and twice with dielectric-dependent PBE0, 6 runs (126 atoms): 407 to 602 s each on 16 vCPUs (AMD EPYC).", "melt and quench of the insulator on the channel with PET-MAD, 10 runs (244 atoms): 1,131 to 1,887 s each on 16 vCPUs (AMD EPYC, Intel Xeon).", "r²SCAN relaxation of the stack in our DFT code, 10 runs (244 atoms): 132 to 351 s each on 16 vCPUs (AMD EPYC, Intel Xeon)."]}